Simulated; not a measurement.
{"formula": "Tb4N2Se3", "space_group": "C2/m", "property": "vacancy", "of": {"defect": "Se vacancy", "site": ["Se", "2a", 0, 0, 0], "charge": 0}, "method": {"name": "r²SCAN supercell, relaxed in a fixed cell", "program": "our DFT code", "known_error": "In 25 pure metals the vacancy's energy was 0.3 eV from the measured one on average and up to 1.1 eV off, and five vacancies other than O's in compounds with a gap were 0.2 to 1.1 eV too low; no alloy or metallic compound was checked, and of magnetic compounds only two oxides, whose O vacancies were 0.3 and 0.9 eV too high."}, "notes": ["It is in a supercell of 63 atoms that repeats every 10.3 Å.", "The 4f electrons of Tb are held in the core, so a vacancy's electrons or holes can't change their number here. If they do in the real crystal, the vacancy takes less energy.", "In the compound the chemical potential of Se is at most its element's, and wherever it is lower, the vacancy costs less by as much.", "Only the neutral defect was calculated, though in a crystal with a gap a charged one may cost less.", "An element's sites are numbered in the order in which the structure lists them.", "The remaining notes are on the crystal's structure and ground state.", "Tb is calculated as trivalent, with its 4f electrons held in the core, so their moment and levels are left out. Its PAW file is pslibrary's, regenerated with an added f projector that was set by agreement with VASP.", "The gap in r²SCAN is typically 20 to 30% too narrow, by our tests."], "caution": "The crystal's structure or ground state is in some doubt; see the notes after the results.", "values": {"formation_energy_with_its_atom_put_in_its_element_eV": 4.76, "the_same_with_no_atom_moved_eV": 4.82, "element_as": "trigonal Se (space group P3_121)", "change_of_net_moment_without_4f_moments_muB": 0.0}, "structure": {"cell": {"a": 13.35, "b": 3.936, "c": 10.29, "beta": 129.61}, "sites": [["Tb", "4i", 0.2433, 0, 0.3596], ["Tb", "4i", 0.4422, 0, 0.1516], ["N", "4i", 0.352, 0, 0.6378], ["Se", "2a", 0, 0, 0], ["Se", "4i", 0.166, 0, 0.7721]], "relaxed_in": "r²SCAN", "starting_structure": "a measured one from the Crystallography Open Database"}, "ground_state": {"method": "r²SCAN", "program": "our DFT code", "energy_above_hull_meV_per_atom": 0, "magnetic_order_without_4f_moments": "none"}, "notes_on_the_results": {"notes": ["Of the sites that DFT relaxed, the cheapest is Se1.", "Relaxing moves the nearest atoms: 6 Tb by 0.04 Å inwards.", "The crystal's gap in r²SCAN is 1.66 eV, and the vacancy leaves 2.0 electrons in it, about 1.2 eV above the valence band.", "A learned potential (PET-OMat) gave DFT its first guesses, and found no other low minimum by pushing the atoms around this vacancy. Also relaxed: Se2, 0.03 eV higher (its largest move is Se's 0.07 Å and its highest filled level lies about 1.4 eV above the valence band).", "The remaining notes are on the crystal's structure and ground state.", "Learned potentials relaxed some other structures of this formula and put them higher, and DFT didn't calculate them, so one may still be lower."]}, "run_times": {"this_property": ["The learned potential PET-OMat, relaxations of a supercell with a vacancy (62 atoms, 2 defect positions): 51 s on 16 vCPUs (AMD EPYC).", "Our DFT code, r²SCAN relaxation in a fixed cell, 4 runs (6 k-points): from 22 s (62 atoms, 5 steps) to 2.1 min (62 atoms, spin-polarised, 4 steps) on 16 vCPUs (AMD EPYC), summing to 3.6 min.", "Our DFT code, r²SCAN single point, 8 runs (62 atoms): from 18 s (6 k-points) to 2.3 min (12 k-points, spin-polarised) on 16 vCPUs (AMD EPYC), summing to 9.2 min.", "Our DFT code, r²SCAN single point, 2 runs (9 atoms): 17 s (42 k-points) and 26 s (84 k-points) on 4 vCPUs (AMD EPYC).", "Together these used 3.7 vCPU-hours.", "Its runs, timed or not, include those on the perfect crystal, but not any shared ones behind its element's energy."]}}